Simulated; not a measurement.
{"formula": "Ba3Pd2Ag2Zn4", "space_group": "P-3m1", "property": "electric field gradients and quadrupole couplings", "method": {"name": "r²SCAN", "program": "our DFT code", "known_error": "In our tests on 74 crystals, 83 quadrupole couplings of various elements lay typically 10% from the measured ones, and within 25% four times in five, though small ones can be far off."}, "notes": ["The gradients are for atoms at rest. Vzz is the tensor's principal value of largest size. A coupling is the size of eQVzz/h, for the isotope's tabulated quadrupole moment Q (Stone, IAEA, INDC(NDS)-0833, 2021). A site's number counts its element's sites in the structure's order.", "The gradient at Pd is what is left of large parts that cancel. In our repeats of gradients over 0.3 × 10²¹ V/m² that passed our other checks, our DFT code's and VASP's sizes differed by over a quarter at 3 of 36 sites of Pd and 12 of 55 of Pt."], "caution": "Some of these results are doubtful; see the notes after them.", "structure": {"cell": {"a": 4.516, "c": 16.474}, "sites": [["Ba", "1a", 0, 0, 0], ["Ba", "2c", 0, 0, 0.2763], ["Pd", "2d", "1/3", "2/3", 0.1368], ["Ag", "2d", "1/3", "2/3", 0.583], ["Zn", "2d", "1/3", "2/3", 0.4245], ["Zn", "2d", "1/3", "2/3", 0.8616]], "relaxed_in": "r²SCAN", "starting_structure": "a calculated one from the Alexandria database"}, "values": {"sites": {"Ba1": {"Vzz_1e21_V_per_m2": -4.93, "asymmetry": 0.0, "isotope": "137Ba", "quadrupole_coupling_size_MHz": 28.2, "highest_NQR_line_MHz": 14.1}, "Ba2": {"Vzz_1e21_V_per_m2": -5.76, "asymmetry": 0.0, "isotope": "137Ba", "quadrupole_coupling_size_MHz": 32.9, "highest_NQR_line_MHz": 16.4}, "Pd": {"Vzz_1e21_V_per_m2": 5.74, "asymmetry": 0.0, "isotope": "105Pd", "quadrupole_coupling_size_MHz": 91.6, "highest_NQR_line_MHz": 27.5}, "Ag": {"Vzz_1e21_V_per_m2": 4.77, "asymmetry": 0.0}, "Zn1": {"Vzz_1e21_V_per_m2": 2.87, "asymmetry": 0.0, "Vzz_axis": "along c (towards a neighbouring Ag)", "isotope": "67Zn", "quadrupole_coupling_size_MHz": 8.46, "highest_NQR_line_MHz": 2.54}, "Zn2": {"Vzz_1e21_V_per_m2": 7.47, "asymmetry": 0.0, "Vzz_axis": "along c", "isotope": "67Zn", "quadrupole_coupling_size_MHz": 22.0, "highest_NQR_line_MHz": 6.61}}}, "ground_state": {"method": "r²SCAN", "program": "our DFT code", "energy_above_hull_meV_per_atom": 116, "magnetic_order": "none"}, "notes_on_the_results": {"notes": ["At Ba1, Ba2, Pd and Ag, a coarser mesh of k-points may change the gradient by up to a quarter, or by 0.04 × 10²¹ V/m² where it is small."]}, "run_times": {"this_property": ["Our DFT code, r²SCAN single point with electric field gradients (11 atoms, 784 k-points): 26 s on 16 vCPUs (Intel Xeon).", "Our DFT code, r²SCAN single point with electric field gradients (11 atoms, 363 k-points): 45 s on 4 vCPUs (Intel Xeon).", "Together these used 9.9 vCPU-minutes."]}}